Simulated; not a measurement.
{"formula": "HfAl4C4", "space_group": "P-3m1", "property": "dilute substitutional solute", "of": {"solute": "Cu"}, "method": {"name": "r²SCAN supercell, relaxed in a fixed cell and corrected for its strain", "program": "dft", "known_error": "In pure non-magnetic metals, plain r²SCAN missed 22 measured heats of solution by 0.13 eV on average and up to 0.5, 32 changes of volume by 0.6 Å³ and up to 3.8, with transition metals' the worst, and 18 bindings with a vacancy by 0.07 eV and up to 0.2, and all three heats at saturation were 0.3 to 0.7 eV too high; no compound was checked."}, "notes": ["An element's sites are numbered in the order in which the structure lists them.", "The values leave out spin–orbit coupling."], "structure": {"cell": {"a": 3.326, "c": 21.924}, "sites": [["Hf", "2d", "1/3", "2/3", 0.0608], ["Al", "2c", 0, 0, 0.165], ["Al", "2c", 0, 0, 0.3514], ["Al", "2d", "1/3", "2/3", 0.5454], ["Al", "2d", "1/3", "2/3", 0.7322], ["C", "1a", 0, 0, 0], ["C", "1b", 0, 0, 0.5], ["C", "2c", 0, 0, 0.2531], ["C", "2d", "1/3", "2/3", 0.6328], ["C", "2d", "1/3", "2/3", 0.8768]], "relaxed_in": "r²SCAN", "starting_structure": "a calculated one from the Materials Cloud three-dimensional crystals database, as copied in the data set Massive Atomic Diversity"}, "values": {"replaces": "C", "site": ["C", "2d", "1/3", "2/3", 0.8768], "heat_of_solution_from_its_element_eV": 2.06, "chemical_potential_of_the_replaced_atom_for_that_heat_from_its_element_eV": 0.0, "heat_of_solution_at_saturation_eV": 2.22, "change_of_volume_Å3_per_solute_atom": 7.5}, "ground_state": {"method": "r²SCAN", "program": "dft", "energy_above_hull_meV_per_atom": 12, "magnetic_order": "none"}, "notes_on_the_results": {"notes": ["One atom of Cu took the place of one of C or Al or Hf in a supercell of 126 atoms that repeats every 8.8 Å, and the atoms were relaxed in the fixed cell. Each of ten unlike sites was calculated.", "Its heat of solution on C5 is 2.06 eV, counted from fcc Cu (space group Fm-3m). That is for the growth of the host that favours the solute most, with a chemical potential, counted from the element at 0 K, of 0.00 eV for C, in equilibrium with elemental C. The heat would be 2.43 eV on C3, 2.64 eV on Al1, 2.71 eV on C2, 2.85 eV on Al3, 2.93 eV on C4, 3.19 eV on C1, 3.64 eV on Al2, 3.65 eV on Al4 and 4.13 eV on Hf, in the growth that favours each. At saturation the heat on C5 is 2.22 eV, with chemical potentials, counted from the elements at 0 K, of −0.16 eV for Cu and 0.00 eV for C, in equilibrium with elemental C, solid Al₄C₃ from the Materials Project and solid Cu₉Al₄ from the Materials Project. The higher the heat at saturation, the less dissolves.", "With the Cu on C5, relaxing moves the nearest atoms: 3 Al by 0.41 Å outwards; 3 Hf by 0.09 Å outwards. The Cu ends 0.75 Å off the site, and as nearest neighbours has 4 Al at 2.35 to 2.50 Å. By the cell's stress and the host's bulk modulus, each atom of Cu would swell the crystal by 7.5 Å³, or 64% of a mean atom's volume. For the fixed cell's strain, 0.01 eV has been taken off its energy there. For a large misfit, larger cells changed the heats by up to 0.2 eV in our three tests, and may change them by more. The Cu has next to no moment.", "On C3 the Cu would change the volume by +5.6 Å³, ends 1.62 Å off the site, has next to no moment, and has 2 C at 2.10 Å and 3 Al at 2.22 to 2.33 Å. On Al1 it would change the volume by +0.6 Å³, has next to no moment, and has 4 C at 2.05 to 2.17 Å. On C2 it would change the volume by +11.7 Å³, has next to no moment, and has 6 Al at 2.37 Å. On Al3 it would change the volume by +0.4 Å³, has next to no moment, and has 4 C at 1.99 to 2.29 Å. On Hf it would change the volume by −0.1 Å³, ends 0.54 Å off the site, has next to no moment, and has 3 C at 2.16 Å.", "No site between the atoms was calculated. Each cell was relaxed again after the Cu had been pushed 0.3 Å off its place, so that no symmetry could hold it. That gained no more than 0.02 eV. A lower form may still have been missed. Zero-point motion and the entropy of vibrations are left out."]}, "run_times": {"this_property": ["Choice of a supercell, 2 runs: 2 s each on 16 vCPUs (AMD EPYC).", "r²SCAN single point (18 atoms, 784 k-points): 49 s on 16 vCPUs (AMD EPYC).", "r²SCAN single point, 20 runs: from 45 s (18 atoms, 784 k-points) to 12 min (126 atoms, 112 k-points) on 16 vCPUs (AMD EPYC), summing to 82 min.", "r²SCAN single point, 2 runs (126 atoms, 112 k-points, spin-polarised): 9.7 to 11 min each on 32 vCPUs (AMD EPYC).", "r²SCAN relaxation in a fixed cell, 33 runs (126 atoms, 12 k-points): from 47 s (5 steps) to 4.0 min (spin-polarised, 7 steps) on 16 vCPUs (AMD EPYC), summing to 60 min.", "Together these used 49 vCPU-hours.", "Its runs, timed or not, include those on the perfect crystal, but not any shared ones behind its elements' energies and its competing phases."]}}